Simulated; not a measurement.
{"material": "amorphous SiO₂/largely crystalline HfO₂ with an oxide layer of 75% Ga and 25% Sn", "family": "dipole layers between amorphous silica and largely crystalline hafnia", "design": {"dopant": "Ga", "codopant": "Sn", "share": 25}, "added_cations_1e14_per_cm2": {"Ga": 5.44, "Sn": 1.81}, "method": "Learned potentials made this structure. NEP89 quenched the two films, and PET-MAD relaxed them, and then, with every mass set to 25 u, melted the middle of the stack at 5000 K, held it at 3200 K for 4.5 ps, cooled it to 1400 K in 9 ps and then to 100 K, and relaxed it. r²SCAN at 500 eV (PAW, Γ point, dipole correction) then relaxed it for up to 12 steps, towards 0.12 eV/Å. Atoms tagged 0 stayed where the potentials put them, and those tagged 2 moved as one body. The undoped stacks' and crystalline oxides' values were calculated beforehand in the DFT code, with the same PAW files. A threshold shift is the vacuum step of a blank, which is the same stack with a layer of HfO₂, less this stack's.", "check_against_measurements": "This method missed its check: for six elements, differences between mean shifts were 0.32 V off, where 0.25 was allowed and predicting no change gives 0.44. That supports a large change's direction, and not its size. The other quantities are unchecked. No measured shift was compared for Ga. No measured shift was compared for Sn.", "limits": "There is no silicon channel, gate metal or fixed charge, and the layer was put at the interface by hand. The potentials have no explicit long-range electrostatics. PET-MAD's energies favour large dipoles more than r²SCAN's do, so it probably exaggerates differences between layers. The slab's free faces can set its gap. The melt's height is fixed by an assumed volume for each oxide, which the added thickness mostly repeats.", "note": "This is one small glass. Its step scatters from glass to glass by 0.6 to 1.2 V, depending on the layer, so only the mean of many is a prediction. A state's shares are as the DFT code divides it among the atoms, and another division would give other shares.", "zero_of_the_shifts": "The blank only adds HfO₂ to HfO₂, which should shift nothing, yet its vacuum step lies 0.26 ± 0.05 V from that of the stack with no layer, for an unknown cause. So the zero of these shifts is unsure by about that much, and those from the blank were mostly more negative than the measured ones.", "threshold_shift_of_all_cells_V": {"mean": 0.078, "standard_error": 0.067, "cells": 119, "mean_from_the_stack_with_no_layer": 0.344}, "r2SCAN": {"vacuum_step_hafnia_less_silica_eV": -2.267, "slab_gap_eV": 3.68, "highest_filled_state_shares": {"O": 0.96, "Si": 0.0, "Hf": 0.01, "Ga": 0.03, "Sn": 0.0}, "lowest_empty_state_shares": {"O": 0.59, "Si": 0.03, "Hf": 0.08, "Ga": 0.11, "Sn": 0.18}, "threshold_shift_V": 0.623, "largest_force_left_eV_per_angstrom": 0.074, "dopants": {"Ga": {"effective_coordination_number": 3.9, "oxygen_bond_angstrom": 1.864, "share_of_its_oxygens_on_Si": 0.19, "share_of_its_oxygens_on_Hf": 0.81}, "Sn": {"effective_coordination_number": 4.49, "oxygen_bond_angstrom": 1.986, "share_of_its_oxygens_on_Si": 0.6, "share_of_its_oxygens_on_Hf": 0.3}}, "Si_O_Si_bridges": 42, "oxygens_on_one_Si": 12, "O_O_bonds": 0}, "structure_from_the_learned_potentials": {"cell_angstrom": [10.5, 10.5, 28.0], "elements": "O Si Si O O Si Si O O Si O O Si O O O O O Si O O O O O O O O O Si O O Si O O O Si Si O O O Si O O O Si O O Si O O Si Si Si O Si O O O O Si O O Si Si Si O Si Si O O O O O O Hf O Hf Hf O O O O Hf Hf O Hf O O O O O O Hf Hf O O Hf Hf O O Hf O O Hf Hf O O O O Hf Hf O O Hf O O Hf O O O O O Hf O O Hf O Hf O Hf O O O O Hf O O O Hf O O O O Hf O Ga O O O O Ga Ga Ga O O O Ga O Ga Sn O O Sn O O", "tags": "011101000001011010001111010101010000000011110111101000111001010111011001112211222121221112221211221122122221111211211122121212111222221211221121111111111111111111111", "positions_angstrom": [[0.079, 10.281, 7.377], [7.665, 7.436, 14.58], [9.278, 6.89, 11.897], [0.82, 3.874, 9.589], [1.404, 2.57, 7.173], [6.747, 3.117, 8.825], [5.028, 10.358, 6.741], [2.867, 2.865, 5.063], [10.083, 4.404, 7.397], [9.795, 4.608, 5.785], [2.537, 8.238, 8.145], [7.059, 0.518, 10.376], [1.362, 2.436, 5.552], [8.705, 7.041, 10.386], [4.475, 0.487, 10.891], [9.0, 10.304, 5.218], [6.434, 7.494, 9.007], [5.268, 10.115, 8.32], [1.043, 3.939, 7.973], [8.203, 4.44, 5.434], [8.605, 9.148, 8.814], [8.261, 6.865, 13.161], [8.759, 7.271, 15.757], [0.75, 8.881, 9.892], [4.459, 1.349, 6.438], [8.758, 1.624, 12.249], [0.972, 0.906, 5.161], [4.185, 8.338, 10.441], [0.024, 10.211, 5.739], [2.102, 4.876, 11.634], [4.045, 9.175, 6.208], [5.196, 4.933, 10.324], [6.815, 3.069, 7.217], [0.403, 8.743, 5.218], [2.076, 5.134, 7.578], [9.358, 0.05, 8.429], [3.682, 5.298, 7.8], [0.218, 3.483, 5.025], [10.279, 6.094, 5.335], [7.656, 1.917, 5.098], [5.607, 7.659, 10.446], [10.102, 8.284, 12.199], [10.147, 5.521, 11.669], [5.559, 6.229, 11.21], [0.621, 7.326, 5.958], [3.92, 5.32, 9.391], [4.925, 3.694, 11.326], [5.551, 0.588, 9.687], [6.817, 8.602, 11.062], [2.228, 7.192, 5.748], [9.089, 1.724, 13.857], [4.264, 2.882, 5.909], [7.805, 0.562, 5.963], [8.265, 0.832, 7.508], [8.362, 1.457, 10.65], [5.521, 2.1, 9.12], [6.367, 4.609, 9.274], [6.435, 10.212, 5.959], [4.238, 3.925, 7.166], [0.965, 8.811, 11.516], [4.31, 6.599, 7.046], [1.18, 6.42, 9.73], [3.308, 7.849, 6.756], [0.891, 5.141, 10.656], [1.154, 7.732, 8.818], [9.633, 0.815, 9.828], [7.058, 3.302, 5.646], [7.754, 8.164, 9.736], [1.682, 10.204, 11.962], [5.545, 3.432, 5.029], [0.199, 7.421, 7.543], [9.824, 0.409, 14.584], [2.149, 9.026, 18.129], [4.944, 0.418, 15.572], [4.169, 3.742, 21.45], [0.287, 3.745, 22.924], [8.557, 0.234, 16.5], [3.279, 7.366, 17.564], [5.585, 5.497, 20.967], [3.055, 5.492, 21.162], [2.729, 0.241, 22.972], [9.928, 7.427, 18.783], [6.833, 1.991, 22.55], [0.217, 5.398, 18.733], [8.306, 5.492, 21.162], [6.834, 8.991, 22.55], [1.9, 3.503, 16.003], [7.672, 1.502, 14.742], [3.873, 5.441, 13.565], [7.978, 7.241, 22.974], [5.538, 3.745, 22.922], [5.582, 1.995, 20.964], [2.882, 3.714, 17.81], [1.584, 8.99, 22.551], [7.042, 8.974, 14.719], [6.844, 3.696, 18.967], [1.584, 5.491, 22.552], [4.17, 7.242, 21.451], [10.342, 9.833, 16.902], [9.792, 3.084, 14.334], [1.584, 1.991, 22.55], [0.288, 0.245, 22.923], [4.478, 3.176, 14.686], [9.421, 3.742, 21.45], [9.42, 7.244, 21.45], [0.287, 7.247, 22.926], [0.333, 1.996, 20.966], [2.129, 7.774, 12.055], [9.982, 0.203, 19.352], [4.956, 5.276, 15.252], [5.722, 5.456, 18.893], [3.056, 8.991, 21.162], [1.455, 8.437, 14.852], [2.34, 6.964, 13.947], [7.979, 0.241, 22.972], [1.424, 3.776, 19.133], [8.188, 3.644, 17.468], [9.45, 2.005, 17.25], [2.728, 7.239, 22.974], [3.055, 1.994, 21.161], [4.327, 3.687, 19.364], [8.305, 8.993, 21.162], [5.943, 2.123, 15.606], [2.73, 3.741, 22.975], [4.372, 2.245, 17.215], [9.419, 0.243, 21.449], [4.451, 0.391, 19.157], [5.588, 2.043, 18.891], [9.463, 3.76, 19.272], [4.169, 0.243, 21.449], [5.537, 0.246, 22.923], [0.335, 5.497, 20.967], [8.306, 1.993, 21.16], [5.537, 7.245, 22.925], [3.481, 0.153, 17.353], [0.334, 8.995, 20.966], [2.395, 2.287, 13.165], [6.725, 3.99, 16.077], [6.834, 5.491, 22.551], [5.584, 8.995, 20.967], [4.391, 7.018, 19.204], [9.883, 4.761, 16.921], [7.98, 3.741, 22.974], [0.277, 2.002, 18.85], [8.022, 2.805, 9.805], [8.358, 7.595, 17.508], [4.475, 5.119, 17.289], [3.549, 6.73, 15.65], [6.336, 6.537, 14.868], [7.81, 9.325, 17.593], [0.285, 4.322, 15.27], [0.334, 9.163, 18.692], [2.704, 2.213, 14.917], [6.979, 1.601, 17.388], [1.923, 5.829, 17.838], [2.056, 1.567, 18.134], [5.221, 9.153, 15.048], [0.984, 5.652, 14.344], [0.816, 9.999, 15.299], [3.579, 9.531, 11.885], [7.407, 6.146, 18.138], [4.142, 8.744, 13.622], [3.413, 3.804, 12.53], [4.415, 8.87, 16.784], [2.288, 0.594, 15.655]]}, "structure_after_r2SCAN": {"cell_angstrom": [10.5, 10.5, 28.0], "elements": "O Si Si O O Si Si O O Si O O Si O O O O O Si O O O O O O O O O Si O O Si O O O Si Si O O O Si O O O Si O O Si O O Si Si Si O Si O O O O Si O O Si Si Si O Si Si O O O O O O Hf O Hf Hf O O O O Hf Hf O Hf O O O O O O Hf Hf O O Hf Hf O O Hf O O Hf Hf O O O O Hf Hf O O Hf O O Hf O O O O O Hf O O Hf O Hf O Hf O O O O Hf O O O Hf O O O O Hf O Ga O O O O Ga Ga Ga O O O Ga O Ga Sn O O Sn O O", "tags": "011101000001011010001111010101010000000011110111101000111001010111011001112211222121221112221211221122122221111211211122121212111222221211221121111111111111111111111", "positions_angstrom": [[0.079, 10.281, 7.377], [7.743, 7.298, 14.462], [9.312, 6.783, 11.809], [0.883, 3.833, 9.592], [1.404, 2.57, 7.173], [6.719, 3.117, 8.804], [5.028, 10.358, 6.741], [2.867, 2.865, 5.063], [10.083, 4.404, 7.397], [9.795, 4.608, 5.785], [2.537, 8.238, 8.145], [7.044, 0.484, 10.309], [1.362, 2.436, 5.552], [8.793, 6.981, 10.291], [4.48, 0.47, 10.912], [9.0, 10.304, 5.218], [6.502, 7.462, 8.953], [5.268, 10.115, 8.32], [1.043, 3.939, 7.973], [8.203, 4.44, 5.434], [8.648, 9.135, 8.798], [8.233, 6.727, 13.021], [8.825, 6.962, 15.593], [0.749, 8.877, 9.884], [4.459, 1.349, 6.438], [8.746, 1.564, 12.12], [0.972, 0.906, 5.161], [4.277, 8.349, 10.318], [0.024, 10.211, 5.739], [2.16, 4.922, 11.633], [4.045, 9.175, 6.208], [5.219, 4.937, 10.282], [6.815, 3.069, 7.217], [0.403, 8.743, 5.218], [2.076, 5.134, 7.578], [9.358, 0.05, 8.429], [3.682, 5.298, 7.8], [0.218, 3.483, 5.025], [10.279, 6.094, 5.335], [7.656, 1.917, 5.098], [5.684, 7.644, 10.388], [10.16, 8.142, 12.19], [10.156, 5.404, 11.616], [5.605, 6.223, 11.166], [0.621, 7.326, 5.958], [3.916, 5.32, 9.392], [4.992, 3.645, 11.227], [5.525, 0.586, 9.664], [6.916, 8.545, 11.021], [2.228, 7.192, 5.748], [9.078, 1.511, 13.699], [4.264, 2.882, 5.909], [7.805, 0.562, 5.963], [8.265, 0.832, 7.508], [8.336, 1.435, 10.561], [5.493, 2.102, 9.11], [6.376, 4.627, 9.222], [6.435, 10.212, 5.959], [4.238, 3.925, 7.166], [0.993, 8.73, 11.489], [4.31, 6.599, 7.046], [1.163, 6.405, 9.717], [3.308, 7.849, 6.756], [0.933, 5.107, 10.628], [1.154, 7.725, 8.806], [9.646, 0.824, 9.801], [7.058, 3.302, 5.646], [7.822, 8.109, 9.68], [1.704, 10.091, 12.04], [5.545, 3.432, 5.029], [0.199, 7.421, 7.543], [9.825, 0.16, 14.303], [2.123, 8.739, 17.781], [4.934, 0.101, 15.23], [4.175, 3.388, 21.105], [0.293, 3.39, 22.579], [8.44, -0.189, 16.156], [3.252, 7.092, 17.274], [5.59, 5.142, 20.622], [3.06, 5.137, 20.817], [2.735, -0.114, 22.628], [9.924, 7.089, 18.533], [6.838, 1.636, 22.205], [0.223, 5.059, 18.425], [8.312, 5.138, 20.817], [6.839, 8.636, 22.205], [1.869, 3.211, 15.718], [7.643, 1.24, 14.494], [4.035, 5.264, 13.333], [7.984, 6.886, 22.629], [5.544, 3.39, 22.577], [5.588, 1.64, 20.62], [2.884, 3.408, 17.483], [1.59, 8.635, 22.207], [7.276, 8.901, 14.676], [6.837, 3.352, 18.574], [1.589, 5.136, 22.208], [4.176, 6.888, 21.106], [10.268, 9.453, 16.545], [9.73, 2.87, 14.227], [1.589, 1.637, 22.205], [0.293, -0.11, 22.578], [4.403, 2.907, 14.342], [9.426, 3.387, 21.105], [9.425, 6.889, 21.105], [0.293, 6.892, 22.581], [0.338, 1.641, 20.622], [2.202, 7.691, 11.88], [9.985, -0.139, 19.016], [5.077, 5.071, 15.002], [5.713, 5.109, 18.566], [3.062, 8.636, 20.817], [1.613, 8.169, 14.669], [2.423, 6.682, 13.679], [7.985, -0.114, 22.628], [1.411, 3.432, 18.789], [8.208, 3.281, 17.102], [9.409, 1.633, 16.93], [2.734, 6.884, 22.63], [3.061, 1.639, 20.816], [4.322, 3.336, 19.034], [8.311, 8.638, 20.817], [5.872, 1.832, 15.267], [2.735, 3.386, 22.631], [4.36, 1.932, 16.875], [9.425, -0.112, 21.104], [4.426, 0.07, 18.809], [5.582, 1.698, 18.547], [9.451, 3.408, 18.928], [4.174, -0.112, 21.104], [5.543, -0.108, 22.578], [0.34, 5.142, 20.623], [8.311, 1.638, 20.815], [5.542, 6.891, 22.581], [3.464, -0.145, 16.999], [0.34, 8.641, 20.621], [2.247, 2.197, 12.844], [6.721, 3.721, 15.689], [6.84, 5.136, 22.207], [5.59, 8.64, 20.622], [4.368, 6.664, 18.883], [9.861, 4.474, 16.64], [7.985, 3.386, 22.63], [0.262, 1.656, 18.495], [7.996, 2.802, 9.77], [8.349, 7.289, 17.331], [4.498, 4.751, 16.961], [3.581, 6.422, 15.409], [6.277, 6.621, 14.786], [7.784, 9.004, 17.43], [0.297, 4.104, 15.025], [0.306, 8.841, 18.323], [2.608, 1.946, 14.572], [6.924, 1.251, 17.028], [1.938, 5.514, 17.556], [2.038, 1.229, 17.787], [5.342, 8.808, 14.867], [1.036, 5.438, 14.159], [0.798, 9.696, 14.98], [3.611, 9.424, 11.815], [7.376, 5.839, 17.858], [4.33, 8.458, 13.387], [3.434, 3.634, 12.356], [4.467, 8.568, 16.549], [2.263, 0.324, 15.3]]}, "run_times": ["melt and quench of 2 cells with the learned potential PET-MAD, 64 runs (165 atoms): 4,170 to 7,216 s each on 4 vCPUs (AMD EPYC).", "r²SCAN relaxation, 128 runs (165 atoms): 129 to 1,462 s each on 16 vCPUs (AMD EPYC, Intel Xeon).", "HSE06 single point, 4 runs (165 atoms): 573 to 1,313 s each on 16 vCPUs (AMD EPYC, Intel Xeon)."]}